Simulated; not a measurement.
{"formula": "TlMnSn2Cl8", "space_group": "P-1", "property": "band gap", "method": {"name": "HSE06, without phonons or spin–orbit coupling, but for the values that name the coupling", "program": "dft", "known_error": "In our tests on 44 magnetic insulators of 3d metals, HSE06 missed the measured gap, mostly an edge of absorption, by 0.7 eV on average, and was usually too wide."}, "notes": ["The least direct gap is taken within one spin.", "HSE06's band edges were sought on its k-mesh, at points where the ground state's bands lie at or near their edges, and where its own levels pointed to a narrower gap. So a place that symmetry doesn't fix is usually taken from those bands, and is only rough.", "That is with the moments along c, and is only an estimate, since a magnet's band edges may be other states in the two methods.", "Coordinates of k are in the reciprocal axes of the conventional cell.", "The remaining notes are on the crystal's structure and ground state.", "r²SCAN+U+rVV10 can choose the wrong magnetic order, or give one to a crystal that really has none."], "caution": "The crystal's structure or ground state is in some doubt; see the notes after the results.", "values": {"band_gap_eV": 1.4, "gap_type": "between opposite spins", "valence_top_at": "zone-boundary point k = (0, 0.5, 0.5)", "conduction_bottom_at": "zone-boundary point k = (0.5, 0.5, 0.5)", "least_direct_gap_eV": 1.53, "least_direct_gap_at": "near k = (0.23, 0.49, −0.32)", "band_gap_with_spin_orbit_eV": 1.4, "sizes_of_the_largest_moments_within_atomic_spheres_μB": {"Mn": 3.74}}, "structure": {"cell": {"a": 6.442, "b": 6.36, "c": 8.292, "alpha": 85.69, "beta": 71.48, "gamma": 85.21}, "sites": [["Tl", "1a", 0, 0, 0], ["Mn", "1b", 0, 0, 0.5], ["Sn", "2i", 0.391, 0.4482, 0.265], ["Cl", "2i", 0.0852, 0.276, 0.6239], ["Cl", "2i", 0.2087, 0.7752, 0.6265], ["Cl", "2i", 0.2434, 0.5293, 0.0032], ["Cl", "2i", 0.3554, 0.0588, 0.2226]], "relaxed_in": "r²SCAN+U+rVV10 (U = 1.7 eV on Mn)", "starting_structure": "a calculated one from the Alexandria database"}, "ground_state": {"method": "r²SCAN+U+rVV10", "program": "dft", "energy_above_hull_meV_per_atom": 122, "band_gap_eV": 0.67, "band_gap_with_spin_orbit_eV": 0.67, "magnetic_order": "ferromagnetic", "kind_of_order_is_decided_in_this_method": false}, "notes_on_the_results": {"notes": ["The valence top is in the minority spin, and the conduction bottom in the other.", "Spin–orbit coupling doesn't change the gap in r²SCAN+U+rVV10 on this structure, and so is taken not to change HSE06's.", "The remaining notes are on the crystal's structure and ground state.", "The crystal's relaxation moved far from the starting structure.", "The magnetic order is undecided, since the lowest states are too close to rank with confidence.", "The gap depends on the order: in r²SCAN+U+rVV10 and on the same k-points, another state, with opposed spins and no net moment, has a gap that is 0.06 eV wider."]}, "run_times": {"this_property": ["HSE06 single point with band energies (12 atoms, 24 k-points, bands at 6 k-points, spin-polarised): 64 s on 16 vCPUs (Intel Xeon)."]}}